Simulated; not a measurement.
{"formula": "K2S2O5", "space_group": "P2_1/m", "property": "Bader charges", "method": {"name": "r²SCAN, with Bader's analysis of the density", "program": "our DFT code", "known_error": "In our tests on over 100 crystals, our DFT code's and VASP's mean charges of an element differed by 0.01 e in the median, and by about 0.3 e at most, in perchlorates, where our DFT code's match a calculation with all the electrons."}, "notes": ["Sites are numbered by element in the order of the structure's list, and are given only where an element's atoms differ by 0.05 e or more.", "A Bader charge is not an oxidation state: in a salt it's usually smaller, and in an alloy it also counts how the atoms share the space.", "Our own script averages the atoms' charges, and gives any maximum of the density on a bond between two like atoms of a non-metal or metalloid to those atoms.", "The remaining notes are on the crystal's structure and ground state.", "The gap in r²SCAN is typically 20 to 30% too narrow, by our tests."], "caution": "The crystal's structure or ground state is in some doubt; see the notes after the results.", "structure": {"cell": {"a": 6.989, "b": 6.154, "c": 7.522, "beta": 102.31}, "sites": [["K", "2e", 0.143, 0.25, 0.1706], ["K", "2e", 0.7144, 0.25, 0.4305], ["S", "2e", 0.1986, 0.25, 0.7384], ["S", "2e", 0.5292, 0.25, 0.8245], ["O", "2e", 0.1471, 0.25, 0.538], ["O", "4f", 0.1334, 0.0512, 0.8176], ["O", "4f", 0.4264, 0.5505, 0.2736]], "relaxed_in": "r²SCAN", "starting_structure": "a measured one from the Crystallography Open Database"}, "values": {"mean_charges_e": {"K": 0.9, "S": 2.59, "O": -1.39}, "charges_of_unlike_sites_e": {"S1": 3.11, "S2": 2.06}, "mean_basin_volumes_Å3": {"K": 20.1, "S": 11.5, "O": 18.8}}, "ground_state": {"method": "r²SCAN", "program": "our DFT code", "energy_above_hull_meV_per_atom": 104, "magnetic_order": "none"}, "notes_on_the_results": {"notes": ["The remaining notes are on the crystal's structure and ground state.", "Learned potentials relaxed some other structures of this formula and put them higher, and DFT didn't calculate them, so one may still be lower."]}, "run_times": {"this_property": ["Our DFT code, r²SCAN single point with Bader charges (18 atoms, 120 k-points): 11 s on 16 vCPUs (AMD EPYC)."]}}